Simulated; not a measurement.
{"formula": "C12H12NaO12Yb", "space_group": "C222_1", "property": "Bader charges", "method": {"name": "r²SCAN+rVV10, with Bader's analysis of the density", "program": "our DFT code", "known_error": "In our tests on over 100 crystals, our DFT code's and VASP's mean charges of an element differed by 0.01 e in the median, and by about 0.3 e at most, in perchlorates, where our DFT code's match a calculation with all the electrons."}, "notes": ["Sites are numbered by element in the order of the structure's list, and are given only where an element's atoms differ by 0.05 e or more.", "A Bader charge is not an oxidation state: in a salt it's usually smaller, and in an alloy it also counts how the atoms share the space.", "Our own script averages the atoms' charges, and gives any maximum of the density on a bond between two like atoms of a non-metal or metalloid to those atoms.", "The values leave out spin–orbit coupling.", "The remaining notes are on the crystal's structure and ground state.", "r²SCAN binds trivalent Yb too weakly, by about 0.6 eV for each Yb atom beyond its usual error, and divalent YbCl₂ by 0.4, in our tests against measurement. It also puts Yb's filled 4f levels too high, which narrows the gap of a compound of divalent Yb or closes it.", "Beside the open 4f shell of trivalent Ce, Eu or Yb, the gap in r²SCAN+rVV10 usually opens at the 4f levels, and was 4 to 8 times too narrow in our tests on five oxides.", "r²SCAN+rVV10 can choose the wrong magnetic order, or give one to a crystal that really has none."], "caution": "The crystal's structure or ground state is in some doubt; see the notes after the results.", "structure": {"cell": {"a": 6.755, "b": 30.194, "c": 7.349}, "sites": [["Na", "4b", 0, 0.1427, 0.25], ["Yb", "4b", 0, 0.6958, 0.25], ["H", "8c", 0.1218, 0.1038, 0.5969], ["H", "8c", 0.1071, 0.0984, 0.9133], ["H", "8c", 0.1089, 0.3498, 0.3881], ["H", "8c", 0.1834, 0.0523, 0.2367], ["H", "8c", 0.1836, 0.03, 0.7672], ["H", "8c", 0.2238, 0.292, 0.2306], ["C", "4b", 0, 0.4156, 0.25], ["C", "4b", 0, 0.465, 0.25], ["C", "4b", 0, 0.557, 0.25], ["C", "4b", 0, 0.6059, 0.25], ["C", "8c", 0.0913, 0.2868, 0.3133], ["C", "8c", 0.1102, 0.2432, 0.4138], ["C", "8c", 0.1792, 0.466, 0.7423], ["C", "8c", 0.1786, 0.4882, 0.2593], ["O", "8c", 0.0121, 0.1007, 0.5131], ["O", "8c", 0.046, 0.2418, 0.573], ["O", "8c", 0.0743, 0.3206, 0.4465], ["O", "8c", 0.1595, 0.3952, 0.2864], ["O", "8c", 0.1619, 0.3727, 0.7501], ["O", "8c", 0.1861, 0.2106, 0.3312]], "relaxed_in": "r²SCAN+rVV10", "starting_structure": "a measured one from the Crystallography Open Database"}, "values": {"mean_charges_e": {"Na": 0.91, "Yb": 2.26, "H": 0.36, "C": 0.64, "O": -1.27}, "charges_of_unlike_sites_e": {"H1": 0.6, "H2": 0.62, "H3": 0.65, "H4": 0.1, "H5": 0.07, "H6": 0.13, "C1": 1.68, "C2": -0.02, "C3": -0.03, "C4": 1.66, "C5": 0.48, "C6": 1.75, "C7": -0.01, "C8": -0.01, "O1": -1.24, "O2": -1.27, "O3": -1.23, "O4": -1.28, "O5": -1.28, "O6": -1.31}, "mean_basin_volumes_Å3": {"Na": 8.6, "Yb": 11.7, "H": 3.9, "C": 8.3, "O": 16.3}}, "ground_state": {"method": "r²SCAN+rVV10", "program": "our DFT code", "energy_above_hull_meV_per_atom": 131, "magnetic_order": "ferromagnetic", "kind_of_order_is_decided_in_this_method": false}, "notes_on_the_results": {"notes": ["The basins leave out 3% of the cell, where the density is under 0.001 electrons per bohr³.", "The remaining notes are on the crystal's structure and ground state.", "The magnetic order is undecided, since the lowest states are too close to rank with confidence."]}, "run_times": {"this_property": ["Our DFT code, r²SCAN+rVV10 single point with Bader charges (76 atoms, 60 k-points, spin-polarised): 5.7 min on 16 vCPUs (AMD EPYC)."]}}